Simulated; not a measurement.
{"formula": "Ge2SiAs3", "space_group": "C2/m", "property": "effective masses", "method": {"name": "r²SCAN+rVV10 without spin–orbit coupling or phonons, as the bare bands' conductivity masses, averaged over each edge's carriers at 300 K", "program": "The DFT code and BoltzTraP2 26.3.1", "known_error": "In our tests against HSE06 with spin–orbit coupling, r²SCAN's mean masses were 8% off for the electrons of 12 semiconductors and 13% off for the holes of nine, which were mostly too light."}, "notes": ["A carrier's mass is the harmonic mean over directions.", "The distance to the next band is the least at one k-point, among the states within 0.1 eV of the edge.", "Coordinates of k are in the reciprocal axes of the conventional cell."], "caution": "The crystal's structure or ground state is in some doubt; see the notes after the results.", "values": {"electron_mass_mₑ": 0.28, "electron_masses_by_direction_mₑ": {"at 2° from the normal to the ab plane": 0.18, "at 2° from a": 0.37, "along b": 0.38}, "electron_mass_within_layers_mₑ": 0.27, "electron_density_of_states_mass_mₑ": 0.83, "effective_density_of_conduction_states_at_300_K_per_cm3": 1.9e+19, "conduction_bottom_at": "zone-boundary point k = (1, 0, −0.5)", "distance_to_the_next_conduction_band_eV": 0.21, "hole_mass_mₑ": 0.48, "hole_masses_by_direction_mₑ": {"along a": 0.21, "along b": 0.68, "normal to the ab plane": 7.2}, "hole_mass_within_layers_mₑ": 0.69, "hole_density_of_states_mass_mₑ": 1.8, "effective_density_of_valence_states_at_300_K_per_cm3": 6.1e+19, "valence_top_at": "near k = (0.99, 0.04, −0.29)", "distance_to_the_next_valence_band_eV": 0.33}, "structure": {"cell": {"a": 16.155, "b": 3.739, "c": 9.64, "beta": 105.27}, "sites": [["Ge", "4i", 0.1294, 0, 0.4183], ["Ge", "4i", 0.2409, 0, 0.2891], ["Si", "4i", 0.4342, 0, 0.912], ["As", "4i", 0.1491, 0, 0.043], ["As", "4i", 0.1586, 0, 0.6806], ["As", "4i", 0.4659, 0, 0.6813]], "relaxed_in": "r²SCAN+rVV10", "starting_structure": "a calculated one from the Open Quantum Materials Database"}, "ground_state": {"method": "r²SCAN+rVV10", "program": "dft", "energy_above_hull_meV_per_atom": 7, "magnetic_order": "none"}, "notes_on_the_results": {"notes": ["The valence band comes within 0.02 eV of its top at the zone-boundary point k = (1, 0, −0.5) too.", "The remaining notes are on the crystal's structure and ground state.", "Another structure of this formula, one from OQMD in space group C2/m too but with its atoms arranged differently, lies 5 meV per atom below the crystal.", "At its size, the gap in r²SCAN+rVV10 is typically 20 to 40% too narrow, by our tests, and can be under half the real one."]}, "run_times": {"this_property": ["r²SCAN+rVV10 single point with band energies, 5 runs (12 atoms, 96 k-points): from 11 s (bands at 69 k-points) to 31 s (bands at 320 k-points) on 16 vCPUs (AMD EPYC), summing to 1.9 min.", "r²SCAN+rVV10 single point with band energies (12 atoms, 96 k-points, bands at 1 k-point): 15 s on 4 vCPUs (Intel Xeon).", "BoltzTraP2, band interpolation and Boltzmann transport (12 atoms, 5 bands, 546 irreducible k-points): 5 s on 4 vCPUs (AMD EPYC).", "Together these used 33 vCPU-minutes."]}}